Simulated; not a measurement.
{"formula": "C12H8Br2N2O2Os", "space_group": "Pc", "property": "Bader charges", "method": {"name": "r²SCAN+rVV10, with Bader's analysis of the density", "program": "our DFT code", "known_error": "In our tests on over 100 crystals, our DFT code's and VASP's mean charges of an element differed by 0.01 e in the median, and by about 0.3 e at most, in perchlorates, where our DFT code's match a calculation with all the electrons."}, "notes": ["Sites are numbered by element in the order of the structure's list, and are given only where an element's atoms differ by 0.05 e or more.", "A Bader charge is not an oxidation state: in a salt it's usually smaller, and in an alloy it also counts how the atoms share the space.", "Our own script averages the atoms' charges, and gives any maximum of the density on a bond between two like atoms of a non-metal or metalloid to those atoms.", "The values leave out spin–orbit coupling.", "The remaining notes are on the crystal's structure and ground state.", "In a crystal of molecules, the gap in r²SCAN+rVV10 was typically 35 to 45% narrower than by G₀W₀ in our tests."], "values": {"mean_charges_e": {"N": -1.32, "H": 0.11, "Os": 1.26, "C": 0.33, "O": -1.21, "Br": -0.49}, "charges_of_unlike_sites_e": {"C1": 0.52, "C2": 0.52, "C3": 0.95, "C4": 0.95, "C5": 0.0, "C6": 0.02, "C7": -0.01, "C8": -0.01, "C9": 0.5, "C10": 0.5, "C11": 0.0, "C12": 0.0}, "mean_basin_volumes_Å3": {"N": 11.9, "H": 6.2, "Os": 14.4, "C": 10.6, "O": 20.6, "Br": 38.9}}, "structure": {"cell": {"a": 8.197, "b": 6.894, "c": 13.334, "beta": 114}, "sites": [["N", "2a", 0, 0.0614, 0], ["N", "2a", 0.0081, 0.393, 0.9028], ["H", "2a", 0.1368, 0.1661, 0.6007], ["H", "2a", 0.1561, 0.3885, 0.3731], ["H", "2a", 0.5529, 0.1111, 0.8753], ["H", "2a", 0.5591, 0.3701, 0.8044], ["H", "2a", 0.5657, 0.1946, 0.472], ["H", "2a", 0.587, 0.3217, 0.2225], ["H", "2a", 0.8672, 0.3378, 0.5893], ["H", "2a", 0.8958, 0.1983, 0.2548], ["Os", "2a", 0.2275, 0.2203, 0.007], ["C", "2a", 0.0062, 0.1066, 0.5521], ["C", "2a", 0.0227, 0.4394, 0.3563], ["C", "2a", 0.3963, 0.0467, 0.0987], ["C", "2a", 0.4105, 0.3749, 1.0029], ["C", "2a", 0.6813, 0.0496, 0.9265], ["C", "2a", 0.6903, 0.4248, 0.8187], ["C", "2a", 0.6884, 0.1232, 0.4811], ["C", "2a", 0.7065, 0.4015, 0.2716], ["C", "2a", 0.839, 0.1403, 0.9376], ["C", "2a", 0.8433, 0.3238, 0.8841], ["C", "2a", 0.8535, 0.2025, 0.5454], ["C", "2a", 0.875, 0.333, 0.2896], ["O", "2a", 0.4982, 0.0635, 0.6554], ["O", "2a", 0.5242, 0.4701, 0.9998], ["Br", "2a", 0.1995, 0.0412, 0.834], ["Br", "2a", 0.2081, 0.587, 0.6649]], "relaxed_in": "r²SCAN+rVV10", "starting_structure": "a measured one from the Crystallography Open Database"}, "ground_state": {"method": "r²SCAN+rVV10", "program": "our DFT code", "energy_above_hull_meV_per_atom": 210, "magnetic_order": "none"}, "notes_on_the_results": {"notes": ["The basins leave out 3% of the cell, where the density is under 0.001 electrons per bohr³."]}, "run_times": {"this_property": ["Our DFT code, r²SCAN+rVV10 single point with Bader charges (54 atoms, 60 k-points): 69 s on 16 vCPUs (Intel Xeon)."]}}